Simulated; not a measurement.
{"formula": "Zn3P2", "space_group": "P4_2/nmc", "property": "the band gap in LAK, TASK, mTASK or HLE17, semilocal stand-ins for a hybrid", "method": {"name": "a meta-GGA made for gaps, starting from the crystal as relaxed in r²SCAN", "program": "VASP 6.6.1", "settings": {"functional": "LAK"}, "run_in": "LAK", "in_general": "Each meta-GGA is self-consistent on the ground state's structure and magnetic order, without spin–orbit coupling. Against measured gaps, our mean signed errors for s–p semiconductors and for insulators over 4.5 eV were: TASK +0.1 and −0.5 eV, mTASK +0.4 and +0.5, LAK −0.2 and −2.4, HLE17 −0.3 and −1.7, and r²SCAN −0.6 and −2.5. All were low for oxides with empty d shells, and TASK averaged −0.7 in oxides and fluorides. VASP gives the levels, and our own scripts find the band edges. Any check in GPAW calls Libxc through a wrapper of our own for LAK and HLE17, and makes some of its PAW files afresh."}, "values": {"band_gap_in_LAK_in_eV": 1.01, "excess_of_the_least_direct_gap_over_the_band_gap_in_LAK_in_eV": 0}, "structure": {"origin_choice": 2, "cell": {"a": 8.03, "c": 11.336}, "sites": [["Zn", "8g", 0.25, 0.0335, 0.1354], ["Zn", "8g", 0.25, 0.5029, 0.3972], ["Zn", "8g", 0.25, 0.5336, 0.8568], ["P", "4c", 0.75, 0.25, 0.0029], ["P", "4d", 0.25, 0.25, 0.4957], ["P", "8f", 0.0038, 0.9962, 0.25]], "relaxed_in": "r²SCAN", "starting_structure": "a measured one from the Crystallography Open Database"}, "notes_on_the_results": {"notes": ["Band gap in LAK, by VASP, on the structure that r²SCAN gave: 1.01 eV, direct, at Γ.", "Band gap in r²SCAN itself, by our DFT code in the ground state: 0.68 eV, direct, at Γ."]}, "run_times": {"this_calculation": ["VASP, LAK ground state and band-edge search (40 atoms, 36 k-points): 28 min on 16 vCPUs (AMD EPYC)."]}}